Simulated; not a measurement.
{"formula": "C20H14O2", "space_group": "P-1", "property": "point defect", "of": {"defect": "H vacancy", "site": ["H", "2i", 0.463, 0.8519, 0.2863]}, "method": {"name": "HSE06 supercell at one k-point, with the atoms held where r²SCAN+rVV10 left them after a search in PBEsol, and corrected for its size", "program": "VASP 6.6.1, with our DFT code for the band gap and the permittivities, and pydefect 0.10.1 for the correction"}, "notes": ["Only the nearest neighbours are listed, so longer bonds may be left out.", "The remaining notes are on the crystal's structure and ground state.", "In a crystal of molecules, the gap in r²SCAN+rVV10 was typically 35 to 45% narrower than by G₀W₀ in our tests."], "caution": "Some of these results are doubtful; see the notes after them.", "structure": {"cell": {"a": 6.359, "b": 7.184, "c": 8.686, "alpha": 68.93, "beta": 82.37, "gamma": 63.92}, "sites": [["C", "2i", 0.0099, 0.1834, 0.1372], ["C", "2i", 0.0321, 0.2068, 0.2852], ["C", "2i", 0.1636, 0.213, 0.0104], ["C", "2i", 0.2087, 0.262, 0.3074], ["C", "2i", 0.2454, 0.2656, 0.4713], ["C", "2i", 0.3407, 0.2658, 0.0328], ["C", "2i", 0.3538, 0.589, 0.3617], ["C", "2i", 0.363, 0.2909, 0.1799], ["C", "2i", 0.3753, 0.3898, 0.4825], ["C", "2i", 0.4787, 0.6972, 0.3788], ["H", "2i", 0.0836, 0.8211, 0.6144], ["H", "2i", 0.1258, 0.862, 0.878], ["H", "2i", 0.1479, 0.1945, 0.8943], ["H", "2i", 0.2342, 0.6616, 0.2568], ["H", "2i", 0.4621, 0.2867, 0.9354], ["H", "2i", 0.463, 0.8519, 0.2863], ["H", "2i", 0.5051, 0.326, 0.1981], ["O", "2i", 0.1784, 0.1618, 0.5972]], "relaxed_in": "r²SCAN+rVV10", "starting_structure": "a measured one from the Crystallography Open Database"}, "values": {"host_band_gap_eV": 3.58, "stable_charges": [1, 0, -1], "transition_levels": [{"charges": "+1/0", "above_valence_band_eV": 1.01, "below_conduction_band_eV": 2.57}, {"charges": "0/-1", "above_valence_band_eV": 3.24, "below_conduction_band_eV": 0.34}]}, "ground_state": {"method": "r²SCAN+rVV10", "program": "our DFT code", "energy_above_hull_meV_per_atom": 198, "magnetic_order": "none"}, "notes_on_the_results": {"notes": ["Charges from +3 to −1 were calculated, in a supercell of 108 atoms whose images lie 9.9 Å apart. There, at one mean-value k-point, away from Γ, VASP relaxed eleven defect structures with PBEsol, and then, with r²SCAN+rVV10, the best at each charge that the defect held. A relaxation stops, often at its first step in the second functional, once it is predicted to gain under 4 meV more in the first or 8 meV in the second, and that gain is counted. One that runs out of steps may have up to 50 meV left. The size correction (after Kumagai and Oba) uses a static permittivity of 2.8 to 4.4 by axis. Of three sites it is on the one that is lowest at a charge of +1, by 1.41 and 1.71 eV in PBEsol. Its other charges were started only there, and on another site its levels may differ. Of the seven sites that H has, only three were calculated.", "VASP then ran HSE06 on three of the defect's structures and on the perfect cell, with the atoms held. Those are the states that were stable in r²SCAN or might become so, and the hybrid hasn't tested any other charge. The valence-band top is the perfect cell's highest level, moved by r²SCAN's step from its k-point to the true top, and the gap of 3.6 eV is HSE06's by our DFT code.", "As the Fermi level rises through the gap, the defect's charge goes from +1 to 0, then −1. (+1/0) lies 1.01 eV above the valence-band top and 2.57 eV below the conduction-band bottom. (0/−1) lies 3.24 eV above the valence-band top and 0.34 eV below the conduction-band bottom.", "Counting from the valence-band top, the study from r²SCAN+rVV10's energies, in the same gap, has (+1/0) at 0.95 eV; (0/−1) at 3.14 eV.", "At a charge of +1, one H atom nearby moves 1.5 Å, to lie between two empty sites, and then has 1 C at 1.09 Å, while 2 other H atoms move 0.8 to 1.0 Å, and two C have formed a bond of 1.58 Å. At a charge of 0, with one unpaired electron and 70% of the atoms' spin on three C and one O, one C atom nearby moves 1.3 Å towards the site, and then has 1 H at 1.11 Å, while 3 other C atoms move 0.7 to 0.9 Å. At a charge of −1, one C atom nearby moves 1.2 Å towards the site, and then has 1 H at 1.10 Å, while 4 other C atoms move 0.7 to 0.9 Å.", "HSE06 often makes so wide a gap too narrow, by a few tenths of an eV or, in the widest, by over 2 eV, so levels may lie further from one edge or both than is given, and one just inside the true gap may be missed.", "The remaining notes are on the crystal's structure and ground state.", "Its volume ends 9% smaller than in the measured structure from which it began. The calculation leaves out thermal and zero-point expansion."], "on_the_method": {"known_error": "This sort of defect wasn't checked systematically, but donors' levels deeper than 0.1 eV were 0.3 eV from measured ones on average, and anion vacancies' 0.5 eV."}}, "run_times": {"this_property": ["Our DFT code, r²SCAN single point, 2 runs (36 atoms): 6 s (32 k-points) and 9 s (120 k-points) on 16 vCPUs (AMD EPYC).", "Our DFT code, r²SCAN single point with band energies, 4 runs (36 atoms): from 8 s (32 k-points, bands at 38 k-points) to 12 s (32 k-points, bands at 118 k-points) on 16 vCPUs (AMD EPYC), summing to 37 s.", "Our DFT code, HSE06 single point with band energies (36 atoms, 32 k-points, bands at 1 k-point): 3.3 min on 16 vCPUs (AMD EPYC).", "Our DFT code, r²SCAN DFPT Γ-point phonons, permittivity and Born charges with their ground state (36 atoms, 60 k-points, further k-points of its own for the field's response): 89 s on 16 vCPUs (AMD EPYC).", "pydefect, finite-size charge corrections, 13 runs: 2 to 3 s each on 4 vCPUs, summing to 27 s.", "Its runs, timed or not, include those on the perfect crystal, and the semilocal search for the defect's structures."]}}